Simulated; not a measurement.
{"series": "Co adatoms on faces of Pt", "what_changes": "the face", "about": "These values are gathered from the members' own records, and the series may have further members that aren't given here. A pair of members is compared in the methods that have both. The methods disagree on it if two put it in opposite orders, each by more than any stated margin, and it's otherwise too close to tell if one is within that margin. Signs are counted likewise. A percentage is null where the mean size is within the margin. Agreement between methods doesn't show that they're right.", "quantities": [{"quantity": "barrier for hopping, in the easiest direction, in eV", "methods_and_checks": ["Plane-wave PAW in the DFT code. Sites and paths were searched on a learned potential that was corrected to each member's first method, and were converged in every semilocal one, while any hybrid's values are single points. A barrier for hopping is the highest saddle on the lowest route that was found from the adatom's lowest site to a copy of it, less that site's energy. On flat faces, mostly of metals, r²SCAN+rVV10's barriers have a median error of 26% against 87 measurements, which misses our mark of 20%."], "members": [{"member": "Pt(100)", "r²SCAN+rVV10": 1.049, "PBEsol": 1.169, "RPBE": 0.983}, {"member": "Pt(111)", "note": "Its own record lists a doubt.", "r²SCAN+rVV10": 0.159, "PBEsol": 0.232, "RPBE": 0.186}], "agreement": {"margin": 0.02, "all methods": {"on_each_member's_sign": {"agree": 2, "disagree": 0}, "on_each_pair's_order": {"agree": 1, "disagree": 0}}, "PBEsol against r²SCAN+rVV10": {"on_each_member's_sign": {"agree": 2, "disagree": 0}, "on_each_pair's_order": {"agree": 1, "disagree": 0}, "mean_difference": 0.0965, "mean_absolute_difference_as_percent_of_the_mean_size": 16.0, "mean_absolute_difference_in_changes_between_members_as_percent_of_their_mean_size": 5.3}, "RPBE against r²SCAN+rVV10": {"on_each_member's_sign": {"agree": 2, "disagree": 0}, "on_each_pair's_order": {"agree": 1, "disagree": 0}, "mean_difference": -0.0195, "mean_absolute_difference_as_percent_of_the_mean_size": 7.7, "mean_absolute_difference_in_changes_between_members_as_percent_of_their_mean_size": 10.4}}}, {"quantity": "adsorption energy, in eV", "methods_and_checks": ["Plane-wave PAW in the DFT code. Sites and paths were searched on a learned potential that was corrected to each member's first method, and were converged in every semilocal one, while any hybrid's values are single points. An adsorption energy is from the clean slab and the free atom, and is negative where the atom binds. Against 26 measured adsorption energies of metal atoms, nearly all on metals, r²SCAN+rVV10's median error is 26% (0.53 eV; always guessing the measured median gives 15%), and it binds too strongly in 21. That misses our mark of 10%."], "members": [{"member": "Pt(100)", "r²SCAN+rVV10": -5.105, "PBEsol": -5.435, "RPBE": -4.197}, {"member": "Pt(111)", "note": "Its own record lists a doubt.", "r²SCAN+rVV10": -4.154, "PBEsol": -4.478, "RPBE": -3.414}], "agreement": {"margin": 0.02, "all methods": {"on_each_member's_sign": {"agree": 2, "disagree": 0}, "on_each_pair's_order": {"agree": 1, "disagree": 0}}, "PBEsol against r²SCAN+rVV10": {"on_each_member's_sign": {"agree": 2, "disagree": 0}, "on_each_pair's_order": {"agree": 1, "disagree": 0}, "mean_difference": -0.327, "mean_absolute_difference_as_percent_of_the_mean_size": 7.1, "mean_absolute_difference_in_changes_between_members_as_percent_of_their_mean_size": 0.6}, "RPBE against r²SCAN+rVV10": {"on_each_member's_sign": {"agree": 2, "disagree": 0}, "on_each_pair's_order": {"agree": 1, "disagree": 0}, "mean_difference": 0.824, "mean_absolute_difference_as_percent_of_the_mean_size": 17.8, "mean_absolute_difference_in_changes_between_members_as_percent_of_their_mean_size": 17.7}}}]}